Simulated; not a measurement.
{"formula": "HgS", "space_group": "P3_221", "property": "barrier to an ion's migration", "of": {"ion": "Hg", "charge": 2, "mechanism": "vacancy", "path": "the easiest"}, "method": {"name": "r²SCAN+rVV10 in a supercell, on paths from nudged elastic bands in the learned potential PET-MAD", "program": "The DFT code, with UPET 0.3.1 and ASE 3.30 for the paths", "known_error": "For doubly charged ions in crystals without moments we have compared only four barriers with measurements, which plain r²SCAN missed by 0.1 to 0.3 eV, three of them too low."}, "notes": ["The barrier is the least energy, above the lowest form of one isolated vacancy, at which the hops that were found join into an endless path. The energy to make the vacancy, its binding to other defects, and zero-point motion are left out.", "The potential's own values and the size corrections come from structures that the learned potential PET-MAD relaxed and DFT didn't. The potential was trained on r²SCAN, and has no notion of charge.", "Each energy has its own size correction, for the strain between the defect and its periodic copies, which the potential finds in a cell of 324 atoms. By a sum over point charges, the charge's interaction with its copies makes the barrier too high by about 0.6 eV divided by the static permittivity, which wasn't calculated.", "The limiting hop is that of DFT's path, and needn't be the one that sets the potential's own barrier.", "Fixed settings of the search for hops, unless a run says otherwise: BFGS relaxes the defect's forms to 0.015 eV/Å or for 150 steps, whichever comes first. A band starts with 5 to 9 images between its ends, and has springs of 1 eV/Å² and the improved tangent. FIRE moves it to 0.3 eV/Å or for 25 steps, and then, with its top image climbing and looser limits for the others, to 0.04 eV/Å or for 80 steps. A band that passes a resting place is split there. A top image that hasn't settled is then moved on its own, by BFGS. A hop is given up if its ends relax to other places, if over 0.12 eV/Å is left on its top image, or if an atom jumps over 2.2 Å between images. In a larger cell BFGS relaxes each form and saddle to 0.01 eV/Å or for 110 steps, with a saddle kept from moving along its band. Any band still running 120 minutes into the search is stopped, and so is any relaxation at 180 minutes.", "The values leave out spin–orbit coupling.", "The remaining notes are on the crystal's structure and ground state.", "The gap in r²SCAN+rVV10 is typically 20 to 30% too narrow, by our tests."], "caution": "Some of these results are doubtful; see the notes after them.", "values": {"barrier_eV": 0.58, "path_crosses_the_crystal": "along c", "hops_calculated_in_DFT": [{"between": "two Hg sites", "length_Å": 3.75, "saddle_above_the_lowest_form_eV": 0.58}, {"between": "two Hg sites", "length_Å": 4.12, "saddle_above_the_lowest_form_eV": 0.7}], "neighbours_of_the_moving_ion": {"at_the_limiting_saddle": "2 S at 2.35 to 2.42 Å", "nearest_other_atom_there": "S at 3.08 Å", "nearest_S_there_had_they_not_moved": "2.15 to 2.20 Å", "nearest_S_when_it_is_on_its_lattice_site": "2 at 2.39 Å"}, "size_correction_in_the_barrier_eV": 0.04, "by_the_learned_potential_alone": {"barrier_eV": 0.7, "energies_along_the_limiting_hop_without_size_correction_eV": [0.0, 0.12, 0.49, 0.7, 0.67, 0.7, 0.53, 0.14, 0.0], "limiting_hop_bows_by_Å": 0.5}}, "structure": {"cell": {"a": 4.161, "c": 9.534}, "sites": [["Hg", "3a", 0.2768, 0, "2/3"], ["S", "3b", 0.5076, 0, "1/6"]], "relaxed_in": "r²SCAN+rVV10", "starting_structure": "a measured one from the Crystallography Open Database"}, "ground_state": {"method": "r²SCAN+rVV10", "program": "dft", "energy_above_hull_meV_per_atom": 0, "magnetic_order": "none"}, "notes_on_the_results": {"notes": ["The supercell has 54 atoms and repeats every 12.0 Å, with the crystal's lattice held. The vacancy is made by removing Hg²⁺, against a uniform background charge, so no polaron goes with it.", "In the potential, and before any correction for the cell's size, the limiting hop has a resting place on the way, 0.04 eV below the saddle.", "On the potential's vacancy and saddle, r²SCAN+rVV10 found forces of 0.06 eV/Å (rms). Relaxing them in r²SCAN+rVV10 moved atoms by up to 0.63 Å. That took 1 step for the vacancy and 7 steps for the saddle.", "The estimated force constants at the limiting saddle (the potential's, updated by DFT's forces) had a second negative curvature, so it was pushed along that mode and relaxed again. That moved the hopping Hg by 0.12 Å and other atoms by up to 0.57 Å, and lowered it by 0.07 eV. The path down from the new saddle wasn't followed, and any size correction is that of the potential's own saddle. In the potential this hop has a second hump of about the same height, which DFT didn't calculate, so the barrier may be higher.", "The defect's lowest form was pushed along its own softest mode and relaxed to the same limit, which didn't lower it, so it was left as it was.", "Joining hops into one network in all three directions takes 0.70 eV, by a calculation that rests partly on structures which only the potential relaxed.", "To the potential this lattice is squeezed, with a mean pressure of 1.2 GPa, which can shift its own values.", "In the supercell the potential has 0.68 eV for the saddle that limits its own easiest path, and on the same structures, with no atom moved, a second potential, PET-OMat, has 0.62 eV.", "The search follows a limited number of forms and hops, and can miss a lower path. Of 5 candidate hops, 4 were followed to a saddle.", "Fixed settings of DFT's correction of a hop: it takes up to 10 quasi-Newton steps, which start from the potential's force constants and move no atom over 0.2 Å. They end once the next is predicted to change the energy by under 0.02 eV, or 0.06 after the last that is allowed, and that change is added. A saddle whose first forces reach 0.15 eV/Å (rms) is also tested by a step off it, if any step is left. If a saddle's estimated force constants, after its steps in the semilocal functional, have a curvature under −0.1 eV/Å² besides the hop's own, the atoms are pushed along that mode, by 0.15 Å, and again along the softest sideways mode for as long as its estimated curvature is negative, and relaxed for up to 15 more steps, until the next is predicted to change the energy by under 0.005 eV. The new saddle is kept if it converges with much the same unstable mode and moments, hasn't slid along the hop, and lies over 0.015 eV lower. If one is kept, the defect's lowest form is pushed along its softest mode and relaxed likewise, and is also replaced if it ends that much lower."]}, "run_times": {"this_property": ["The learned potential PET-MAD, relaxations and nudged elastic bands for a vacancy's hops (53 atoms, at least 4 paths, minima and saddles relaxed again with 323 atoms): 6.3 min on 16 vCPUs (AMD EPYC).", "The learned potential PET-MAD, finite-difference Hessian to precondition DFT's steps, 3 runs (53 atoms): 39 to 48 s each on 4 vCPUs (AMD EPYC), summing to 2.2 min.", "r²SCAN+rVV10 single point, 16 runs (53 atoms, 1 k-point, charged cell): 23 to 73 s each on 4 vCPUs (Intel Xeon), summing to 12 min.", "Together these used 2.6 vCPU-hours."]}}